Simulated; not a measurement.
{"formula": "La4Sb2PTe", "space_group": "P2/m", "property": "Mössbauer parameters", "of": {"nucleus": "121Sb"}, "method": {"name": "r²SCAN+rVV10", "program": "dft", "known_error": "In our tests its isomer shifts missed 16 measured ones by 0.5 mm/s on average, and its quadrupole couplings missed 83 measured ones of various elements, three of them Sb's, by 10% in the median."}, "notes": ["The parameters are for atoms at rest. Velocities are for the γ ray of 37.13 keV. The coupling is eQVzz, for the ground level's tabulated quadrupole moment Q of −543 mb (Stone, IAEA, INDC(NDS)-0833, 2021). A site's number counts its element's sites in the structure's order.", "The isomer shift is against InSb, from the density at the nucleus by a straight line that is fitted to the measured shifts of 16 sites. In our tests that line put InSb itself at +0.47 mm/s, and not at zero. How well it ranks similar crystals hasn't been tested.", "Spin–orbit coupling is left out, which can move the gradients at and beside Sb and Te. In our tests it moved some heavy elements' by next to nothing, and Bi's in Bi₂Se₃ by over half."], "values": {"sites": {"Sb1": {"isomer_shift_mm_per_s": 1.12, "quadrupole_coupling_mm_per_s": -0.67, "Vzz_1e21_V_per_m2": 1.53, "asymmetry": 0.42, "Vzz_axis": "at 46° to its shortest bond (to La)"}, "Sb2": {"isomer_shift_mm_per_s": 1.06, "quadrupole_coupling_mm_per_s": -1.0, "Vzz_1e21_V_per_m2": 2.28, "asymmetry": 0.01, "Vzz_axis": "at 73° to its shortest bond (to La)"}}, "mean_isomer_shift_mm_per_s": 1.09}, "structure": {"cell": {"a": 7.804, "b": 4.511, "c": 7.857, "beta": 109.35}, "sites": [["La", "2m", 0.2621, 0, 0.7664], ["La", "2n", 0.2535, 0.5, 0.2372], ["Sb", "1a", 0, 0, 0], ["Sb", "1f", 0, 0.5, 0.5], ["P", "1e", 0.5, 0.5, 0], ["Te", "1g", 0.5, 0, 0.5]], "relaxed_in": "r²SCAN+rVV10", "starting_structure": "a calculated one from the Alexandria database"}, "ground_state": {"method": "r²SCAN+rVV10", "program": "dft", "energy_above_hull_meV_per_atom": 44, "magnetic_order": "none"}, "notes_on_the_results": {"notes": ["By Löwdin's projections, Sb1's valence shell holds 1.50 s and 3.87 p electrons, of which the p orbital along the axis of Vzz holds 1.29 electrons, and the two across it 1.29 each on average; Sb2's valence shell holds 1.56 s and 3.92 p electrons, of which the p orbital along the axis of Vzz holds 1.31 electrons, and the two across it 1.31 each on average. These counts move charge from anions to cations, so they compare only between sites with like neighbours, and to about 0.03 electron. In our tests an imbalance of under 0.2 electron followed the gradient poorly. In a few test crystals an s electron was worth about −19 mm/s of shift, and a p electron +1."]}, "run_times": {"this_property": ["r²SCAN+rVV10 single point with electric field gradients, 2 runs (8 atoms): 21 s (686 k-points) and 34 s (1,458 k-points) on 16 vCPUs (AMD EPYC).", "r²SCAN+rVV10 single point (8 atoms, 336 k-points): 21 s on 16 vCPUs (AMD EPYC).", "Together these used 20 vCPU-minutes."]}}